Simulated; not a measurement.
{"formula": "KNaV4O9·2H2O", "space_group": "C2/c", "property": "relaxed structure and formation energy", "method": {"name": "r²SCAN+U (U = 1 eV on V)", "program": "dft", "known_error": "On oxides and halides with a U in our tests, it missed measured formation enthalpies by 0.03 eV per atom and volumes by 1% on average. Its competing phases and elements may have used one too. Put on one zero, their energies agreed within 0.13 meV per atom in nine of ten, but about one magnetic run in fifty ended in another state."}, "notes": ["The hull is built from a list of measured and predicted phases of these elements, in the same method. Most of those were relaxed by a learned potential and then loosely by DFT, which in a few left the potential's cell as it was.", "The energies of the metals with a U, and of O₂, F₂ and Cl₂, each have a shift that is fitted to measured formation enthalpies.", "A label such as V1 counts that element's sites, in the structure's order.", "Our list of phases has no other structure of this formula, so none was compared.", "In our tests on six oxides and oxyhalides of Ti or V with one d electron, the gap in r²SCAN with a U was 0.1 to 0.7 eV too narrow in three, but about 0.8 too wide in the three whose measured gaps are only 0.1 to 0.2 eV.", "r²SCAN+U can choose the wrong magnetic order, or give one to a crystal that really has none.", "A U can give moments to a compound with one d electron that really has none, as it does the metal SrVO₃, and VO₂, whose ions really pair."], "caution": "Some of these results are doubtful; see the notes after them.", "values": {"formation_energy_eV_per_atom": -2.071, "energy_above_hull_meV_per_atom": 13, "band_gap_eV": 2.2, "gap_is_direct": true, "least_direct_gap_eV": 2.2, "density_g_per_cm3": 2.77, "volume_Å3_per_atom": 12.74, "magnetic_order": "antiferromagnetic", "kind_of_order_is_decided_in_this_method": true, "net_moment_μB_per_formula_unit": 0.0, "dimensions_of_bonding": 3, "is_polar": false, "nearest_neighbours_Å": {"O–H": 0.97, "V–O": 1.61, "Na–O": 2.31, "K–O": 2.7}, "neighbours": {"K": "8 O at 2.70 to 2.97 Å", "Na": "6 O (2 at 2.31, 2 at 2.42 and 2 at 2.47 Å) [distorted NaO₆ trigonal prism]", "V1 and V2": "5 O (1 at 1.61 to 1.63 and 4 at 1.94 to 2.04 Å) [VO₅ square pyramid]", "O1": "4 V (2 at 2.02 and 2 at 2.04 Å)", "O2": "1 V at 1.61 Å and 2 K at 2.70 and 2.76 Å", "O3 and O6": "3 V at 1.94 to 1.95 Å and 1 Na at 2.42 to 2.47 Å", "O4": "2 H at 0.97 Å (108° apart), 1 Na at 2.31 Å and 1 K at 2.97 Å", "O5": "1 V at 1.63 Å and 1 K at 2.90 Å", "H1 and H2": "1 O at 0.97 Å, facing 1 O at 1.91 to 1.92 Å (O–H···O 151 to 154°)"}, "shortest_distances_of_other_pairs_Å": {"V–V": 2.98, "Na–V": 3.34, "K–V": 3.87}, "lowest_mixture_of_other_formulas": [{"formula": "V(OH)3", "space_group": "R-3", "share_of_atoms": 0.368, "formation_energy_eV_per_atom": -1.63, "structure_is_by_analogy": true}, {"formula": "Na3V5O12", "space_group": "Ia-3d", "share_of_atoms": 0.318, "formation_energy_eV_per_atom": -2.457, "structure_is_from": "Alexandria"}, {"formula": "K2V3O8", "space_group": "P4bm", "share_of_atoms": 0.203, "formation_energy_eV_per_atom": -2.456, "structure_is_from": "the Materials Project"}, {"formula": "K3VO4·7H2O", "space_group": "P2_1", "share_of_atoms": 0.068, "formation_energy_eV_per_atom": -1.454, "structure_is_by_analogy": true}, {"formula": "K3V3O8", "space_group": "P-3m1", "share_of_atoms": 0.044, "formation_energy_eV_per_atom": -2.451, "structure_is_from": "the Materials Project"}], "energy_above_that_mixture_meV_per_atom": 13}, "measured": ["Measured at an unlisted temperature: a = 8.257 Å, b = 15.475 Å, c = 8.373 Å and β = 90.45° (Cui et al., Dalton Transactions, 2016; COD 7038357). The relaxed volume is the same. In the measured cell, the relaxed fractional coordinates put every atom but H within 0.10 Å of its measured place, and every H within 0.37 Å. A measured place of H is often rough, above all where it was found with X-rays, which hardly see H and put it too near the atom that it is bonded to.", "Measured: volume 12.74 Å³/atom (293 K, diffraction)."], "structure": {"cell": {"a": 8.266, "b": 15.51, "c": 8.346, "beta": 90.37}, "sites": [["K", "4e", 0, 0.0117, 0.25], ["Na", "4e", 0, 0.3475, 0.25], ["V", "8f", 0.0976, 0.7965, 0.0378], ["V", "8f", 0.2069, 0.2916, 0.844], ["O", "4e", 0, 0.7572, 0.25], ["O", "8f", 0.0966, 0.1, 0.5214], ["O", "8f", 0.1052, 0.2515, 0.039], ["O", "8f", 0.1724, 0.4523, 0.1522], ["O", "8f", 0.2075, 0.3962, 0.8345], ["O", "8f", 0.2095, 0.2541, 0.3549], ["H", "8f", 0.1638, 0.4886, 0.6895], ["H", "8f", 0.1856, 0.4536, 0.0367]], "relaxed_in": "r²SCAN+U (U = 1 eV on V)", "before_relaxation": {"source": "a measured one from the Crystallography Open Database", "space_group": "C2/c", "cell": {"a": 8.257, "b": 15.475, "c": 8.373, "beta": 90.45}, "sites": [["K", "4e", 0, 0.0129, 0.25], ["Na", "4e", 0, 0.3476, 0.25], ["V", "8f", 0.0972, 0.7954, 0.0384], ["V", "8f", 0.2068, 0.2898, 0.8436], ["O", "4e", 0, 0.7584, 0.25], ["O", "8f", 0.096, 0.1008, 0.523], ["O", "8f", 0.1053, 0.2515, 0.0392], ["O", "8f", 0.1642, 0.4562, 0.1474], ["O", "8f", 0.2084, 0.3936, 0.8345], ["O", "8f", 0.2087, 0.2541, 0.355], ["H", "8f", 0.1247, 0.4939, 0.6722], ["H", "8f", 0.1911, 0.4595, 0.0466]]}}, "notes_on_the_results": {"notes": ["DFT reaches this structure both by itself and after a learned potential has taken the relaxation's first steps. No distortion of lower symmetry was looked for, except any that an order of spins or orbitals brings, so the crystal may be unstable against one.", "Through its 6 O, Na shares edges with 4 V, and corners with 4 V. Through its 5 O, each V shares edges with 1 Na and 3 V, and corners with 1 Na and 3 V (V–O–V 134 to 145°). That count leaves out K.", "The formation energy is relative to bcc K, bcc Na, V's fitted energy, O₂'s fitted energy and H₂ molecules.", "The relaxed crystal is itself among the listed phases, one from the Materials Project, and the Materials Project or the COD lists a sample in its space group.", "Occupations of the d shells' natural orbitals, out of 1 for each spin, with U = 1 eV on V: V1, majority 0.98, 0.37, 0.31, 0.29, 0.24 and minority 0.31, 0.25, 0.24, 0.23, 0.08; V2, majority 0.98, 0.36, 0.30, 0.29, 0.24 and minority 0.31, 0.25, 0.24, 0.23, 0.09.", "The electrons with a U may settle in several states, and this is the lowest that a search found in this cell.", "The band gap is direct, at Γ. The valence bands are as high at the zone-boundary point k = (0, 1, 0), to within 0.01 eV. Here k is in the reciprocal axes of the conventional cell."]}, "run_times": {"relaxation_and_ground_state": ["The learned potential PET-OMat, first guess at the structure, which DFT may not use (42 atoms): 11 s on 4 vCPUs (AMD EPYC).", "r²SCAN+U single point, 68 runs: from 8 s (42 atoms, 3×3×3 k-mesh, light settings) to 2.5 min (84 atoms, 48 k-points, spin-polarised) on 16 vCPUs, summing to 33 min.", "r²SCAN+U search for the lowest filling of the orbitals, 3 runs (42 atoms, 6 k-points, spin-polarised, light settings): 41 to 87 s each on 4 vCPUs (AMD EPYC), summing to 3.4 min.", "r²SCAN+U relaxation, 6 runs (spin-polarised): from 26 s (42 atoms, 3×3×3 k-mesh, 5 steps) to 76 s (84 atoms, 12 k-points, 5 steps) on 16 vCPUs (AMD EPYC), summing to 5.1 min.", "r²SCAN+U single point with band energies, 2 runs (42 atoms, 96 k-points, spin-polarised): 95 s (bands at 20 k-points) and 1.9 min (bands at 64 k-points) on 16 vCPUs (AMD EPYC).", "Together these used 11 vCPU-hours."]}}